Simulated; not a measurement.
{"reaction": "RuH2(PF3)4 → RuH2(PF3)3 + PF3", "what": "Loss of PF3 from dihydridotetrakis(trifluorophosphine)ruthenium as a neutral molecule, in the gas", "ligands": {"PF3": "trifluorophosphine"}, "about": "Each species is calculated as one uncharged molecule in vacuum, in its lowest form found, whatever its form in a real solid, liquid or vapour. Molecules are chosen to fill series, and some have never been made.", "method": {"program": "The DFT code, in Gaussian basis sets, with all electrons and scalar relativity (X2C).", "structures": "Shapes, conformers and spins were searched with the learned potential OrbMol-v2. The lowest few of each spin were then relaxed in PBE0-D3(BJ), which also gave the harmonic vibrations. That used x2c-TZVPPall on C and H, and the energies' basis on other atoms.", "energies": "Single points on those structures, each with a search for lower electronic states, in x2c-TZVPPall (quadruple zeta from K on) with added diffuse functions, and with no counterpoise correction. Open shells are unrestricted, and so is a singlet where that lowers it. Each species has the spin that is lowest in ωB97M-V, which is the main method. ωB97M(2) is a double hybrid. Its second-order term can fail badly for a partly filled d shell, above all in the first row.", "CCSD(T)": "On restricted Hartree–Fock orbitals, in x2c-TZVPPall, plus MP2's change on going to x2c-QZVPPall with added diffuse functions. Hf to Hg instead have cc-pwCVTZ-PP and cc-pwCVQZ-PP, with core potentials. The valence is correlated, with any shells just under it, and the rest is frozen. It isn't extrapolated to a complete basis.", "thermal_terms": "An ideal gas at 1 bar, of rigid rotors with PBE0-D3(BJ)'s unscaled harmonic vibrations. The entropy of modes under about 100 cm⁻¹ is damped by Grimme's formula. Only one conformer counts, so entropies and free energies of floppy molecules are rough. All the methods share these terms, and the spin–orbit shift.", "charges_and_bond_orders": "Intrinsic charges and spin populations come from the DFT code's own form of intrinsic atomic orbitals, and bond orders are Wiberg–Mayer indices in similar orbitals.", "spin_orbit_coupling": "Its shift is that of self-consistent two-component PBE0, in a triple-zeta basis with spin–orbit core potentials on heavy atoms. A light degenerate radical has its first-order lowering instead, and a free F, Cl or Br atom has its hydride's shift plus that lowering (an atom's from the DFT code's built-in PBE atom)."}, "check_against_measurements": "On 25 measured binding enthalpies of neutral ligands (mostly CO on transition metals, and amines and ethers on group 13), ωB97M-V is off by a mean of 13 kJ/mol (12%), and misses the marks that were set beforehand. Its changes between like molecules are 52% off, and 23 of the 27 clear ones have the right sign. The other methods' mean errors are PBE0-D3(BJ) 14% (a miss), r²SCAN-D4 17% (a miss), ωB97M(2) 27% (a miss), CCSD(T) 9.9% on 18. CCSD(T)'s leaves out 2 cases with a free Cu atom or opposed spins, withheld by a rule made after this check showed that such values can be far off.", "check_of_the_search": "Of 139 random reactions that were searched again, with 2.5 times the effort and other random starts, 0 of 263 species and 2 of 32 saddles came out over 4 kJ/mol lower. The largest fall in a barrier was 41 kJ/mol (13%). The reaction enthalpies moved by a mean of 0.1 kJ/mol (0.04%). That leaves out 1 whose repeat hadn't ended.", "products_less_reactants": {"enthalpy_at_298_K_kJ_per_mol": {"ωB97M-V": 182.8, "PBE0-D3(BJ)": 189.8, "r²SCAN-D4": 192.8, "ωB97M(2)": 198.9, "CCSD(T)": 191.3}, "agreement": "The 5 values agree on its sign. They span 16 kJ/mol, or 9% of ωB97M-V's.", "its_parts_kJ_per_mol": {"ωB97M-V electronic energy": 189.6, "spin–orbit shift": -0.2, "PBE0-D3(BJ) zero-point energy": -6.5, "heating to 298 K": -0.1}, "PBE0-D3(BJ)_entropy_at_298_K_J_per_mol_K": 182, "ωB97M-V_Gibbs_energy_at_1_bar_kJ_per_mol": {"298 K": 128, "500 K": 89, "700 K": 51}, "D3(BJ)_dispersion's_part_of_PBE0's_value_kJ_per_mol": 19.1}, "the_broken_bond_in_PBE0-D3(BJ)": {"ligand": "PF3", "distances_Å": {"Ru–P": 2.241}, "bond_order": 0.65, "relaxed_force_constant_N_per_m": 211, "ligand's_intrinsic_charge_e": 0.1, "ligand's_Bader_charge_e": 0.03, "electronic_energy_to_part_the_unrelaxed_fragments_kJ_per_mol": 207, "their_relaxation_afterwards_kJ_per_mol": {"the rest": -10, "the ligand": -1}}, "ceilings_on_the_rate": {"method": "A rough ceiling, as no path was searched: the equilibrium constant, times the rate at which the two products would rejoin if every collision of hard spheres 5 Å across did so, and at most kT/h. A barrier to rejoining, a change of spin or the need to line up makes the real rate lower, perhaps by powers of ten. It's the forward rate alone, in the high-pressure limit, so a small molecule at a reactor's pressure can be far slower, and a surface far faster. The rates aren't checked against measurements, and an error of 10 kJ/mol changes one 8-fold at 300 °C. The methods share their entropies, whose error can be tenfold too, and isn't in the spread.", "200 °C": {"log10_of_the_rate_per_s": {"ωB97M-V": -0.8, "PBE0-D3(BJ)": -1.5, "r²SCAN-D4": -1.9, "ωB97M(2)": -2.6, "CCSD(T)": -1.7}, "spread_across_methods_in_powers_of_ten": 1.8, "in_ωB97M-V": {"set_by": "the products' parting", "ΔH_kJ_per_mol": 181, "log10_of_the_prefactor_of_exp(−ΔH/RT)_per_s": 19.2}}, "300 °C": {"log10_of_the_rate_per_s": {"ωB97M-V": 2.8, "PBE0-D3(BJ)": 2.1, "r²SCAN-D4": 1.8, "ωB97M(2)": 1.3, "CCSD(T)": 2.0}, "spread_across_methods_in_powers_of_ten": 1.5, "in_ωB97M-V": {"set_by": "the products' parting", "ΔH_kJ_per_mol": 179, "log10_of_the_prefactor_of_exp(−ΔH/RT)_per_s": 19.1}}, "400 °C": {"log10_of_the_rate_per_s": {"ωB97M-V": 5.2, "PBE0-D3(BJ)": 4.7, "r²SCAN-D4": 4.5, "ωB97M(2)": 4.0, "CCSD(T)": 4.6}, "spread_across_methods_in_powers_of_ten": 1.3, "in_ωB97M-V": {"set_by": "the products' parting", "ΔH_kJ_per_mol": 178, "log10_of_the_prefactor_of_exp(−ΔH/RT)_per_s": 19.0}}}, "species": [{"species": "RuH2(PF3)4", "name": "dihydridotetrakis(trifluorophosphine)ruthenium", "formula": "H2F12P4Ru", "spin": "singlet", "spins_tried": ["singlet", "triplet", "quintet"], "starts_relaxed": {"by the learned potential": 30, "by DFT, until clearly higher": 5}, "in_PBE0-D3(BJ)": {"bonds_to_the_centre": [{"ligand": "H", "count": 2, "distances_Å": {"Ru–H": 1.634}, "bond_order": 0.53, "relaxed_force_constant_N_per_m": 225, "ligand's_intrinsic_charge_e": -0.19}, {"ligand": "PF3", "count": 2, "distances_Å": {"Ru–P": 2.208}, "bond_order": 0.65, "relaxed_force_constant_N_per_m": 236, "ligand's_intrinsic_charge_e": 0.16}, {"ligand": "PF3", "count": 2, "distances_Å": {"Ru–P": 2.241}, "bond_order": 0.65, "relaxed_force_constant_N_per_m": 211, "ligand's_intrinsic_charge_e": 0.1}], "angles_degrees": {"H–Ru–H": [85], "H–Ru–P": [78, 79, 80, 88, 90, 173, 175], "P–Ru–P": [97, 99, 101, 150]}, "centre's_charge_e": {"intrinsic": -0.14, "Bader": 0.1}, "dipole_moment_D": 0.02, "highest_filled_level_eV": -8.67, "orbital_gap_eV": 7.94, "zero_point_energy_kJ_per_mol": 154.5, "entropy_at_298_K_J_per_mol_K": 631, "strongest_harmonic_infrared_bands_[cm⁻¹,km/mol]": [[872, 392], [880, 343], [907, 618], [918, 968], [926, 592]], "atoms_Å": "Ru 0.000 0.000 0.000; H -1.106 -0.176 -1.190; H 0.806 0.931 -1.074; F -1.441 2.648 -1.119; P -1.132 1.886 0.194; F -2.571 1.874 0.786; F -0.560 3.082 1.011; F -1.839 -0.726 2.642; P -1.239 -1.312 1.329; F -2.536 -1.957 0.763; F -0.603 -2.600 1.937; F 0.905 -1.321 -2.787; P 0.931 -1.563 -1.257; F 2.440 -1.914 -1.118; F 0.357 -3.010 -1.253; F 2.426 1.753 1.335; P 1.638 0.419 1.470; F 1.307 0.518 2.992; F 2.856 -0.545 1.576"}}, {"species": "RuH2(PF3)3", "name": "dihydridotris(trifluorophosphine)ruthenium", "formula": "H2F9P3Ru", "spin": "singlet", "spins_tried": ["singlet", "triplet", "quintet"], "starts_relaxed": {"by the learned potential": 30, "by DFT, until clearly higher": 9}, "in_PBE0-D3(BJ)": {"bonds_to_the_centre": [{"ligand": "H", "count": 1, "distances_Å": {"Ru–H": 1.646}, "bond_order": 0.53, "relaxed_force_constant_N_per_m": 212, "ligand's_intrinsic_charge_e": -0.23}, {"ligand": "H", "count": 1, "distances_Å": {"Ru–H": 1.548}, "bond_order": 0.86, "relaxed_force_constant_N_per_m": 290, "ligand's_intrinsic_charge_e": -0.03}, {"ligand": "PF3", "count": 2, "distances_Å": {"Ru–P": 2.209}, "bond_order": 0.69, "relaxed_force_constant_N_per_m": 212, "ligand's_intrinsic_charge_e": 0.14}, {"ligand": "PF3", "count": 1, "distances_Å": {"Ru–P": 2.227}, "bond_order": 0.71, "relaxed_force_constant_N_per_m": 209, "ligand's_intrinsic_charge_e": 0.08}], "angles_degrees": {"H–Ru–H": [89], "H–Ru–P": [78, 83, 87, 175], "P–Ru–P": [101, 102, 153]}, "centre's_charge_e": {"intrinsic": -0.1, "Bader": 0.18}, "dipole_moment_D": 0.94, "highest_filled_level_eV": -8.14, "orbital_gap_eV": 5.05, "zero_point_energy_kJ_per_mol": 125.5, "entropy_at_298_K_J_per_mol_K": 540, "strongest_harmonic_infrared_bands_[cm⁻¹,km/mol]": [[504, 380], [867, 620], [885, 516], [905, 763], [915, 395]], "atoms_Å": "Ru 0.000 0.000 0.000; H 0.142 1.585 0.422; H -0.104 -0.352 1.504; F -3.284 -0.426 0.321; P -2.110 0.599 0.261; F -2.439 1.356 1.575; F -2.740 1.600 -0.754; F 3.057 1.031 -0.476; P 2.156 0.162 0.453; F 2.510 0.820 1.812; F 3.094 -1.077 0.578; F -1.474 -2.930 0.119; P -0.201 -2.183 -0.388; F 0.855 -3.159 0.218; F -0.193 -2.742 -1.851"}}, {"species": "PF3", "name": "phosphorus trifluoride", "formula": "F3P", "smiles": "FP(F)F", "spin": "singlet"}], "run_times": ["search over shapes, conformers and spins, with the learned potential OrbMol-v2, 3 runs (4 to 19 atoms): 13 to 191 s each on 4 vCPUs (AMD EPYC).", "PBE0-D3(BJ) relaxations and vibrations, in the DFT code (19 atoms): 1,059 s on 16 vCPUs (AMD EPYC).", "single points in four functionals, with PBE0's charges and bond orders, in the DFT code (19 atoms): 156 s on 16 vCPUs (AMD EPYC).", "PBE0-D3(BJ) relaxations and vibrations, in the DFT code (15 atoms): 1,880 s on 8 vCPUs (AMD EPYC).", "single points in four functionals, with PBE0's charges and bond orders, in the DFT code (15 atoms): 416 s on 8 vCPUs (Intel Xeon).", "PBE0-D3(BJ) relaxations and vibrations, in the DFT code (4 atoms): 23 s on 4 vCPUs (AMD EPYC).", "single points in four functionals, with PBE0's charges and bond orders, in the DFT code (4 atoms): 13 s on 4 vCPUs (AMD EPYC).", "PBE0 single points without and with spin–orbit coupling, in the DFT code, 2 runs (15 to 19 atoms): 31 to 33 s each on 8 vCPUs (AMD EPYC).", "CCSD(T) in a triple-zeta basis, and MP2 in a quadruple-zeta one, in the DFT code, 2 runs (15 to 19 atoms): 38 to 57 s each on one H200.", "PBE0 single points without and with spin–orbit coupling, in the DFT code (4 atoms): 4 s on 4 vCPUs (AMD EPYC).", "CCSD(T) in a triple-zeta basis, and MP2 in a quadruple-zeta one, in the DFT code (4 atoms): 8 s on 4 vCPUs (AMD EPYC).", "PBE0-D3(BJ) single points of the two unrelaxed fragments, in the DFT code (15 atoms): 38 s on 8 vCPUs (AMD EPYC)."]}